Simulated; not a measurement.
{"formula": "BiSeBr", "space_group": "Pnma", "property": "orbital make-up of the electronic states", "method": {"name": "r²SCAN+rVV10, with Löwdin's projections of the states", "program": "our DFT code", "known_error": "In our tests on 61 crystals, our DFT code and VASP agreed within 0.05 eV on a centre and 1 point on a share nine times in ten, but another choice of orbitals often changes a share by 10 to 60% of itself, and typically moves a centre by 0.1 eV, or by 0.3 for an early metal's d and 0.7 for a metal's p."}, "notes": ["Our DFT code projects the states on free atoms' orbitals, made orthogonal by Löwdin's method, and our own script averages over energy, so counts and shares are approximate.", "A shell's centre is the mean energy of the middle 80% of its filled states, over all its element's atoms, and its marks are the means around their 10% and 90% points. Its count includes its share of the bonds, so a formally empty shell has one too.", "Energies are from the valence-band top, and states are counted down to −17 eV. A shell may have gaps between its marks, so its centre is a mean and needn't be a level. Weight in a distant band can pull a mark far out, and the centre too.", "The shares of the highest filled and the lowest empty state are means over any states that are degenerate with them. Those within 0.3 eV can differ, since a flatter band nearby can outweigh that state.", "The rest of the states lies in shells that aren't named, such as most elements' outer s, or in no orbital, as between the atoms.", "These states are calculated without spin–orbit coupling, which would split Bi 6p, Br 4p and Se 4p.", "The remaining notes are on the crystal's structure and ground state.", "Without spin–orbit coupling, the gap in r²SCAN+rVV10 of a compound of Pb, Bi or Po can be far wider than the real one, as it is in PbTe and Bi₂Te₃.", "With spin–orbit coupling a gap in r²SCAN+rVV10 is usually too narrow, so it needn't be nearer the real one than the gap without."], "values": {"filled_shells": {"Bi 6s": {"electrons_per_atom": 1.9, "centre_eV": -9.86, "lower_mark_eV": -13.1, "upper_mark_eV": -4.2}, "Bi 6p": {"electrons_per_atom": 2.2, "centre_eV": null, "lower_mark_eV": null, "upper_mark_eV": -1.0}, "Se 4p": {"electrons_per_atom": 4.4, "centre_eV": -1.84, "lower_mark_eV": -4.9, "upper_mark_eV": -0.4}, "Br 4p": {"electrons_per_atom": 5.4, "centre_eV": -1.87, "lower_mark_eV": -3.6, "upper_mark_eV": -0.7}}, "shares_within_0.3_eV_of_the_valence_band_top_percent": {"Se 4p": 63, "Br 4p": 23, "Bi 6p": 7, "Bi 6s": 5, "the rest": 2}, "shares_within_0.3_eV_of_the_conduction_band_bottom_percent": {"Bi 6p": 69, "Se 4p": 9, "Br 4p": 8, "Bi 6s": 1, "the rest": 13}, "shares_of_the_highest_filled_state_percent": {"Se 4p": 74, "Bi 6p": 11, "Bi 6s": 9, "Br 4p": 6, "the rest": 1}, "shares_of_the_lowest_empty_state_percent": {"Bi 6p": 72, "Se 4p": 7, "Br 4p": 6, "Bi 6s": 1, "the rest": 14}}, "structure": {"cell": {"a": 8.295, "b": 4.114, "c": 10.473}, "sites": [["Bi", "4c", 0.1305, 0.25, 0.1336], ["Se", "4c", 0.3191, 0.25, 0.4513], ["Br", "4c", 0.0204, 0.25, 0.6863]], "relaxed_in": "r²SCAN+rVV10", "starting_structure": "a calculated one from the Materials Project"}, "ground_state": {"method": "r²SCAN+rVV10", "program": "our DFT code", "energy_above_hull_meV_per_atom": 0, "magnetic_order": "none"}, "notes_on_the_results": {"notes": ["Part of Bi 6p lies far down, among the s bands, which pull its lower mark down to −10.6 eV, and can pull its centre too, which comes out at −3.35 eV, so neither is given as a value."]}, "run_times": {"this_property": ["Our DFT code, r²SCAN+rVV10 single point with density of states (12 atoms, 54 k-points, 588-point k-mesh for the density of states): 31 s on 16 vCPUs (AMD EPYC)."]}}